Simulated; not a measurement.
{"formula": "CuMnInTe3", "space_group": "Cm", "property": "surface energy and band edges", "of": {"face": "(2 0 -1)", "terminations": ["half a plane of Cu, with Te at 0.58 Å beneath it as cut", "half a plane of Cu, with Te at 1.21 Å beneath it as cut"]}, "method": {"name": "r²SCAN+rVV10 on a slab", "program": "dft"}, "notes": ["The cut leaves half of one plane on each side, and a face that ends in a whole plane can have very different values.", "The cut breaks 6.2 Cu–Te (2.56 to 2.59 Å) and 3.1 In–Te (2.80 Å) bonds per nm², for the two new faces together.", "The slab's two sides differ, so its energy and stress are their means, and any pair of numbers is in the order of the terminations.", "The slab is bare and stoichiometric. A learned potential (PET-OMat) chose its cut.", "The values leave out spin–orbit coupling.", "The remaining notes are on the crystal's structure and ground state.", "Without a U, the gap in r²SCAN+rVV10 of a compound with moments on an open d shell can be several times too narrow.", "r²SCAN+rVV10 can choose the wrong magnetic order, or give one to a crystal that really has none."], "caution": "Some of these results are doubtful; see the notes after them.", "structure": {"cell": {"a": 14.604, "b": 4.397, "c": 6.221, "beta": 115.18}, "sites": [["Cu", "2a", 0, 0, 0], ["Mn", "2a", 0.3388, 0, 0.3271], ["In", "2a", 0.6647, 0, 0.6404], ["Te", "2a", 0.161, 0, 0.924], ["Te", "2a", 0.4959, 0, 0.2074], ["Te", "2a", 0.8464, 0, 0.5891]], "relaxed_in": "r²SCAN+rVV10", "starting_structure": "a calculated one from the Materials Project", "slab": {"atoms": 36, "thickness_A": 16.9, "surface_cell": {"a": 7.63, "b": 8.79, "gamma": 106.7}}}, "values": {"mean_surface_energy_J_per_m2": null, "ionisation_energy_eV": null, "electron_affinity_eV": null}, "ground_state": {"method": "r²SCAN+rVV10", "program": "dft", "energy_above_hull_meV_per_atom": 24, "magnetic_order": "antiferromagnetic"}, "notes_on_the_results": {"notes": ["As cut, the slab has an electric field inside, from a polar cut or from charge that passes between its sides, and it wasn't relaxed. Another termination of this face needn't have one. Such a field tilts a slab's levels, and makes its energy depend on its thickness. So its figures are unreliable, and none is given as a value."], "on_the_method": {"known_error": "None applies, since it gives no value."}}, "run_times": {"this_property": ["The learned potential PET-OMat, first guess at the structure, which DFT may not use (12 atoms): 6 s on 4 vCPUs (AMD EPYC).", "The learned potential PET-OMat, screening and relaxations of candidate slabs, 5 runs (at most 96 atoms): from 27 s (1 face) to 5.8 min (15 faces) on 16 vCPUs, summing to 9.9 min.", "r²SCAN+rVV10 relaxation in a fixed cell, 2 runs (3 k-points, spin-polarised, cell with vacuum): 3.5 min (60 atoms, 7 steps) and 8.0 min (96 atoms, 6 steps) on 16 vCPUs (Intel Xeon).", "r²SCAN+rVV10 single point, 30 runs (spin-polarised): from 14 s (12 atoms, 44 k-points) to 39 min (60 atoms, 35 k-points, cell with vacuum) on 16 vCPUs, summing to 2.7 h.", "r²SCAN+rVV10 single point with band energies, 2 runs (spin-polarised): 9 s (12 atoms, 24 k-points, bands at 1 k-point) and 14 min (96 atoms, 4 k-points, bands at 11 k-points, cell with vacuum) on 16 vCPUs (Intel Xeon).", "HSE06 single point with band energies (12 atoms, 24 k-points, bands at 5 k-points, spin-polarised): 85 s on 16 vCPUs (Intel Xeon).", "HSE06 single point (60 atoms, 2 k-points, spin-polarised, cell with vacuum): 7.9 min on 16 vCPUs (Intel Xeon).", "Together these used 54 vCPU-hours.", "These runs were for 9 cuts of its faces together."]}}